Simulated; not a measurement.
{"formula": "HfTi5N4", "space_group": "C2/m", "property": "orbital make-up of the electronic states", "method": {"name": "r²SCAN, with Löwdin's projections of the states", "program": "our DFT code", "known_error": "In our tests on 61 crystals, our DFT code and VASP agreed within 0.05 eV on a centre and 1 point on a share nine times in ten, but another choice of orbitals often changes a share by 10 to 60% of itself, and typically moves a centre by 0.1 eV, or by 0.3 for an early metal's d and 0.7 for a metal's p."}, "notes": ["Our DFT code projects the states on free atoms' orbitals, made orthogonal by Löwdin's method, and our own script averages over energy, so counts and shares are approximate.", "A shell's centre is the mean energy of the middle 80% of its filled states, over all its element's atoms, and its marks are the means around their 10% and 90% points. Its count includes its share of the bonds, so a formally empty shell has one too.", "What a shell has below the lowest energy that is counted, as in the 2s bands of N, O and F, is left out, so its count can be short.", "Energies are from the Fermi level, and states are counted down to −12 eV. A shell may have gaps between its marks, so its centre is a mean and needn't be a level. Weight in a distant band can pull a mark far out, and the centre too.", "Densities of states are of both spins, and are converged to about 5%, except beside narrow peaks and in dips. Those at the Fermi level are averaged over about 0.1 eV, so beside a steep edge they take in its tail.", "The rest of the states lies in shells that aren't named, such as most elements' outer s, or in no orbital, as between the atoms. Most metals' empty p shells aren't projected on, so their neighbours' counts and shares take in part of that weight.", "These states are calculated without spin–orbit coupling, which would split Hf 5d."], "structure": {"cell": {"a": 13.018, "b": 3.056, "c": 6.128, "beta": 104.74}, "sites": [["Hf", "2a", 0, 0, 0], ["Ti", "2c", 0, 0, 0.5], ["Ti", "4i", 0.3262, 0, 0.6771], ["Ti", "4i", 0.3338, 0, 0.1506], ["N", "4i", 0.1716, 0, 0.0885], ["N", "4i", 0.4949, 0, 0.7358]], "relaxed_in": "r²SCAN", "starting_structure": "a calculated one from the Alexandria database"}, "values": {"filled_shells": {"Hf 5d": {"electrons_per_atom": 2.4, "centre_eV": -4.65, "lower_mark_eV": -7.1, "upper_mark_eV": -1.0}, "Ti 3d": {"electrons_per_atom": 2.7, "centre_eV": -2.4, "lower_mark_eV": -6.0, "upper_mark_eV": -0.3}, "N 2p": {"electrons_per_atom": 4.1, "centre_eV": -5.51, "lower_mark_eV": -7.0, "upper_mark_eV": -4.1}}, "states_at_the_fermi_level_per_eV_per_atom": 0.51, "mean_states_per_eV_per_atom_in_ranges_from_the_fermi_level": {"−1.5 to 0 eV": 0.48, "−0.3 to 0 eV": 0.49, "0 to 0.3 eV": 0.53, "0 to 1.5 eV": 0.63}, "shares_at_the_fermi_level_percent": {"Ti 3d": 85, "N 2p": 6, "Hf 5d": 5, "the rest": 4}, "states_at_the_fermi_level_per_eV_per_atom_of_its_element": {"Hf 5d": 0.25, "Ti 3d": 0.87, "N 2p": 0.076}}, "ground_state": {"method": "r²SCAN", "program": "our DFT code", "energy_above_hull_meV_per_atom": 78, "magnetic_order": "none"}, "notes_on_the_results": {"notes": ["Within 1.5 eV of the Fermi level the density of states, per eV and atom and averaged over about 0.1 eV, is highest (0.86) at the upper end of that range. Within 1.5 eV of the Fermi level it is lowest (0.34) at −1.10 eV."]}, "run_times": {"this_property": ["Our DFT code, r²SCAN single point with density of states (10 atoms, 864 k-points, 5,324-point k-mesh for the density of states): 44 s on 16 vCPUs (AMD EPYC)."]}}